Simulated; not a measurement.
{"film": "RuAl", "face": "RuAl(110)", "precursor": "[RuCl2(CO)3]2", "co_reactants": ["Al(N(CH3)2)3", "H2"], "about": "A calculated cycle of thermal atomic layer deposition (ALD), in growth on one face of the film itself, so it says nothing of nucleation on another material. Its values are calculated, and use a measurement only where they say so. The precursor and the process may never have been tried, and volatility wasn't calculated. * marks an adsorbed species, (g) a gas and (s) a solid. Formulas show which atoms are joined, and no multiple bonds.", "caveat": "In rev-vdW-DF2's tests of this slab with Cl, CO and an adatom, a finer k-mesh than the energies' moved an energy of adsorption by up to 0.007 eV (0.4%), a wider cell (where the site was the same) by 0.01 eV (0.6%), and more held layers by 0.05 eV (2.7%), where the percentages are of those energies' mean size. The clean slab has no moment in rev-vdW-DF2, but r²SCAN+rVV10 has a magnetic state that is 1 meV an atom lower, which isn't used.", "series": ["Thermal ALD on RuAl(110) with Al(N(CH3)2)3 and then H2, in which the metal's precursor changes", "Thermal ALD on RuAl(110) from [RuCl2(CO)3]2, in which the co-reactant changes", "Thermal ALD from [RuCl2(CO)3]2 and Al(N(CH3)2)3 and then H2, in which the film or its face changes"], "conditions": "[RuCl2(CO)3]2 at 10 Pa for 2 s, then Al(N(CH3)2)3 at 100 Pa for 10 s, then H2 at 100 Pa for 10 s, each followed by 5 s in vacuum. Single RuCl2(CO)3 units are in equilibrium with larger molecules, which are taken to land as such units with no barrier. Single Al(N(CH3)2)3 units are in equilibrium with larger molecules, which are taken to land as such units with no barrier.", "method": {"slab": "The slab was cut from the crystal at rev-vdW-DF2's lattice (a = 2.993 Å), and is 6.3 Å thick, with its lowest 50% of atoms held and Al and Ru outermost. In rev-vdW-DF2 its surface energy is 42% above that of the lowest face that was tried, (100), at chemical potentials midway between those of the film's equilibria with its two neighbouring solids.", "dft": "Plane-wave PAW DFT in our DFT code. Each adsorbed fragment and each step was calculated alone on a slab about 11 to 14 Å wide. Learned potentials proposed poses and paths, and rev-vdW-DF2 gave the structures and the adsorbates' harmonic vibrations. r²SCAN+rVV10, optB88-vdW and RPBE are single points on those. optB88-vdW is close kin to rev-vdW-DF2, so their agreement shows little. RPBE has no dispersion, and can leave a molecule unbound on those structures, which acts as a false barrier to its landing, so its kinetics means little for bulky precursors. r²SCAN+rVV10 would make this slab a magnet, so for states with a moment it ran without spin, and rev-vdW-DF2's change with spin was added. ", "network": "The steps were listed by rule: the loss of each ligand, the scissions of small fragments, chosen transfers of H and of ligands, and the ways to volatile products. A step outside that list may be faster. A metal complex or silane that any of our cycles doses is taken only in the pose in which it lands, even where a step makes it on the face. Some have a form that is lower by 0.2 to about 2 eV, so such a step can be far too slow. A larger ligand breaks down only by the one or two routes that a rough search with the learned potential PET-MAD found easiest, and takes H in one order. That choice matters: for one Ru precursor, adding other cycles' carbon fragments cut the growth 7 to 600 times, and the precursor's own deposition thousands of times. The co-reactant by itself runs on all this cycle's steps, which depend on the precursor's ligands, so its own deposit, and whether growth counts as self-limited, can differ greatly between cycles on one face.", "rates": "Harmonic transition-state theory, on the adsorbates' own modes less a saddle's lowest, with those under 50 cm⁻¹ raised to that, and ideal gases with their full entropy. There's no tunnelling, and equivalent paths count once. Diffusion and a molecule's landing in its adsorbed state are assumed to have no barrier. An atom joins or leaves a solid, with no barrier, as a bare adatom. On a flat face a lone one usually lies well above the solid, so the last ligand may leave more easily at a real step or island. A metal atom can also do so with one of the face's O, as at a kink, and in a further run with one halogen. Either can give etching, which may or may not be real. Where DFT's layers of a compound film's own elements, or of Al or Zn, gather into islands, atoms also pass straight between those and the solids, which can speed etching as well as growth, though a step's values are a lone adatom's. Other atoms first have to leave theirs.", "simulation": "Our own mean-field rate equations, with 15 sites a nm² and nothing fitted to measurements, ran from the clean face for up to 100 cycles. Residues can go on building up for thousands, so even a growth that isn't marked as still changing may later fall, or stop. By-products never return, one with a metal, Si or B but no C or H leaves no faster than its vapour pressure in that functional allows (where it isn't also a reactant, and the calculated solids and 100 Pa of O2 can make it up; RPBE's is often many powers of ten above the others', and can give false etching), and the face keeps its structure. In a cycle, residues stay on top and block the face, and a solid that their chemical potentials favour is only noted. The precursor was also run by itself, on the steps that all its cycles on this face share, and once more with its metal's carbides, nitrides, oxides and phosphides free to grow and one atomic layer of the film within reach. Any carbon of its own can also become graphite, with no barrier, in a third such run, and in no other. In those three its own O, and its N except on a nitride, are crowded as its other fragments are. No other solid has a surface of its own, so the model can miss the growth of an oxide that ends a real window. The cycles ended sooner only where they repeated exactly, or were very slow to integrate. Any others are marked as still changing if their deposit varied by over 5% plus 0.005 atoms a nm² in the last 30, unless they swing. A swing's mean can depend on the time steps. The metal and each calculated compound of the film's two elements can grow, with no barrier to nucleation or to mixing, though a bare metal atom reaches a compound only through its pure solid, and one atomic layer of the earlier film can react in each cycle, or in the whole of a reactant's run by itself. Many windows rest on that depth. Bare foreign adatoms that are under 1e-20 a site name no solid, unless the face also holds islands of them, or bare carbon chains. A gas whose solids weren't calculated is assumed to have another halide's vapour pressure: RuCl3 takes RuI3's. In rev-vdW-DF2 at 300 °C, 37 pairs of one metal's like chlorides, bromides and iodides, of which at least one was under 100 Pa, differed by a mean 0.8 powers of ten (6% of the free energy of vaporisation), and Mo's and Rh's fluorides by up to 4.", "crowding": "A fragment's binding weakens as in DFT's layers of it, or of one with the same two or more atoms other than H, and steeply beyond the densest, which a small cell can make too sharp for a large ligand. Any other, and NH3, is raised by the layer's spreading pressure times its van der Waals footprint, and if it's volatile by at most its binding. Any attraction in DFT's layers is left out, unless single atoms gather into islands. A gas with a calculated vapour pressure counts as volatile above 1e-4 Pa, a sharp switch that can itself start or stop the growth. Only this cycle's own layers lend their curves, so another cycle on this face may crowd the same fragment differently. A molecule that may lie on top of the layer takes almost no room, so one that evaporates slowly can pile up past a layer. A metal complex's saddle is raised as its reactants are, and any other by the mean of its two sides. There are no hydrogen bonds between unlike species, so NH3 and H2O are hindered too much. In 5678 of our rev-vdW-DF2 calculations of a fragment or a saddle in a layer of another, made after this rule was chosen, the mean rise was 0.52 eV, and 0.80 eV by this rule, whose mean error was 0.50 eV (77% of the rises' mean size). 40% of those layers were of O, CO, Cl or F, and 75% on pure metals. A full layer can jam, since a step's products need their whole size in it, which can give a false lack of growth. Growth can be very sensitive to those sizes: making one residue 7% smaller cut one cycle's a hundredfold, and giving fragments that differ only in H their own sizes, in place of one, moved some onsets by over 200 K, in several functionals alike. The model also assumes that H crowds only H, that bare metal atoms crowd only each other, that a co-reactant's own O, N, halogen, Si, B, Al or Zn species crowd only each other (but for O beside a halide or oxide precursor), and that all the rest crowd each other. In DFT's layers those groups do crowd each other. The assumption stands in for a real layer's defects and for reactions on top of it, so the groups' amounts can add up to more than a real face holds. One further run has a single group. Where a layer was calculated in two cells, and its lone fragment binds more strongly in the wider one than in the narrower, that gain is left out, as is any smaller repulsion."}, "checks_against_measurements": ["This model missed our pass mark against published processes (70% of each outcome right, and temperatures within 50 K, better than guessing their median and 75% in order). So did an earlier version, whose cases guided its changes. It ran at its own doses, on flat faces, and is fitted to no case, but wasn't built blind to any. Growth counted, self-limited or not, at any temperature that the paper tried, unless one foreign solid stayed favoured. The figures are rev-vdW-DF2's. Its new cases are too few for a pass. Of 6 processes that grew the metal, it grew it in 3, but all of those are just old cases with one more dose. In 6 that grew an oxide or a nitride, it grew no metal, but nothing else either. For 7 precursors, its temperatures of decomposition were a mean 219 K from the published ones (42% of the absolute temperature; +162 K with its sign), or 120 K (23%; +40 K) if their carbon can become graphite, against 85 K for guessing their median. Many of the published ones are only upper bounds, and one is disputed. On the old cases, which are no test of the changes, it grew the metal in 19 of the 24 that did (RPBE in 4, and rev-vdW-DF2 in 2 if every adsorbate crowds every other), and wrongly in 3 of the 11 that didn't. It was off by 78 K (16%; +58 K) in 18 lowest reported temperatures of growth, against 47 K for guessing, and by 267 K (50%; +255 K) in 8 of decomposition, or 126 K (24%; +37 K) with graphite, against 86 K. Temperatures outside 50 to 650 °C count as those ends, and without graphite 9 of the 15 precursors didn't decompose below 650 °C. Most of the processes that grew the metal burn the ligands of Ru, Rh or Ir, and none confirms the model's growth from a chloride, or of a silicide or an aluminide.", "The model also missed our pass mark on published processes for Co, Cu, Ni, Pt, W and four nitrides, with no silicide or aluminide among them. They were listed beforehand, but the model was then changed after runs on closely related cycles, and a few weren't calculated. In rev-vdW-DF2 it grew the metal in 13 of 15 that did (7 if every adsorbate crowds every other, and 4 in RPBE), though two of those were only a Cu precursor's own decomposition. The count stayed at 13 until more of nitrogen's steps were added, which made it 14, but that came after these results had been seen, so the gain is no test. It grew the metal in just 2 of 12 more that had been set aside as poorer tests. It grew a conducting nitride in 2 of 10 that did, and only from 450 °C. Of 28 that gave an oxide, another nitride or nothing, it wrongly grew the conductor in 11 (4 with that crowding), and nothing in 14. With O₂ or O₃ as the only co-reactant, all 12 processes of Co, Cu, Ni and W really gave oxides, but it gave the metal in 7. It was off by a mean 122 K (23% of the absolute temperature; +89 K with its sign) in 11 lowest reported temperatures of growth, most of all on the nitrides, against 79 K for guessing their median. In 11 temperatures of decomposition, many only bounds and none on Cu or Ni, it was off by 264 K (51%; +264 K), or 135 K (26%; +84 K) with graphite, against 66 K. Those figures count as 650 °C the 2 that didn't grow below that, and the 7 that didn't decompose (1 with graphite).", "Against the tabulated enthalpies of 26 whole reactions of 12 precursors (halides, carbonyls and RuO₄), for each molecule of precursor, the mean absolute error was 1.57 eV (47% of the mean size) in rev-vdW-DF2, 1.59 (47%) in r²SCAN+rVV10, 1.94 (57%) in optB88-vdW and 1.76 (52%) in RPBE. Every one was too far uphill in every method, so the methods' spread doesn't show this error. VASP repeated three of them in all but RPBE, and was a further 0.05 to 0.36 eV uphill (2% to 13% of the error). In rev-vdW-DF2, 93 differences between them of over 0.3 eV (5.1 on average) were 15% off, and 95% had the right sign. So rev-vdW-DF2 missed our pass mark (0.5 eV and 15%). For 3 that burn two precursors' ligands, the mean absolute error was 5.53 eV (8.9% of the mean size) in rev-vdW-DF2, 4.46 (7.1%) in r²SCAN+rVV10, 5.67 (9.1%) in optB88-vdW and 4.88 (7.8%) in RPBE. So rev-vdW-DF2 missed our pass mark (the same).", "Against 15 barriers of small molecules on Ru, Rh, Ir and NiAl, derived from measurements (three are those of functionals that match molecular beams, one of them RPBE), the mean absolute error was 0.41 eV (46% of the mean size) in rev-vdW-DF2, 0.50 (55%) in r²SCAN+rVV10, 0.35 (39%) in optB88-vdW and 0.16 (18%) in RPBE. On average rev-vdW-DF2 put the 7 from the gas 0.56 eV (77%) too low, the 5 splittings on the surface 0.29 eV (31%) too low and the 3 recombinations 0.28 eV (22%) too high. In rev-vdW-DF2, 29 differences between them of over 0.2 eV (0.87 on average) were 58% off, and 86% had the right sign. So rev-vdW-DF2 missed our pass mark (0.2 eV and 25%, with differences under 50% off and 85% right in sign). RPBE met it. Trends between faces are barely tested. No measured case had a halogen, a precursor or a large ligand, or was on Mo or a silicide.", "Against 9 binding energies of H, O and small molecules on Ru, Rh and Ir, derived from measurements, the mean absolute error was 0.33 eV (29% of the mean size) in rev-vdW-DF2, 0.49 (43%) in r²SCAN+rVV10, 0.33 (29%) in optB88-vdW and 0.29 (25%) in RPBE. In rev-vdW-DF2, all of them were too strong. RPBE's error is mostly that of NH₃ and two alkanes, which it binds too weakly or not at all. In rev-vdW-DF2, 7 differences between them of over 0.2 eV (0.61 on average) were 25% off, and 100% had the right sign. So rev-vdW-DF2 missed our pass mark (0.2 eV and 25%, with differences under 50% off and 85% right in sign). Trends between faces are barely tested. No measured case had a halogen, a precursor or a large ligand, or was on Mo or a compound."], "this_network": {"fragments": 93, "steps": {"with a saddle": 150, "with no saddle on their lowest proposed path": 1, "with an estimated top": 4, "dropped, since a fragment of theirs falls apart by itself": 3}, "layers": 21}, "how_steps_are_given": "Each functional's list is the reaction energy and the barrier (electronic, in eV), and log10 of the rate constant per second at 200, 300 and 400 °C. All are for the bare face, and count from reactants that lie apart, so crowding changes them. A rate is the constant times each reactant's coverage, and a landing's is for one site at its dose's pressure. The bonds and the prefactor are rev-vdW-DF2's, and the prefactor goes with the electronic barrier at 300 °C. The lists of fastest steps rank only scissions, chosen transfers and desorption, and not additions or most other reverse steps, which may be faster.", "cycle": {"simulation": "rev-vdW-DF2's at 325 °C", "outcome": "self-limited growth; a dose converts or removes nearly all of the main solid within reach, so the amounts may depend on that assumed depth", "its last cycle's balance for each Ru atom, to two figures, without traces but with side reactions, which an endless supply of gas can make huge": "0.93 [Al(N(CH3)2)3]2(g) + 0.15 Al(N(CH3)2)3(g) + 0.37 [RuCl2(CO)3]2(g) + 0.27 RuCl2(CO)3(g) → 0.16 Ru2Al3(s) + 0.67 RuAl(s) + 0.28 Al(N(CH3)2)2Cl(g) + 0.56 AlCl3(g) + 0.17 HN(CH3)2(g) + 1.9 CH3NCH2(g) + 0.2 C2H4(g) + 1.4 C2H2(g) + 3.4 HCN(g) + 3 CO(g) + 7.2 H2(g) + 0.16 CH4(g)", "route": "One closed route along that cycle's net flows, for one unit of RuAl. Others run beside it, so its net reaction needn't be the balance. On balance this route takes up no H2.", "net": {"reaction": "5/6 [Al(N(CH3)2)3]2(g) + 1/2 [RuCl2(CO)3]2(g) → RuAl(s) + 2/3 AlCl3(g) + 5 CH3NCH2(g) + 3 CO(g) + 5/2 H2(g)", "electronic energy, and free energy at 200, 300 and 400 °C with each gas at 1 bar, in eV": {"rev-vdW-DF2": [8.73, 0.34, -1.17, -2.67], "r²SCAN+rVV10": [9.68, 1.28, -0.22, -1.72], "optB88-vdW": [9.0, 0.61, -0.89, -2.4], "RPBE": [5.99, -2.4, -3.91, -5.41]}, "agreement": "The functionals agree on the sign at 300 °C, where they differ by up to 3.69 eV, or 238% of its mean size.", "by_other_methods": {"about": "Enthalpy at 298 K, partly from measurement. The gases and the solid's free atoms are in each method, in Gaussians, with rev-vdW-DF2's vibrations. The atoms condense by their elements' measured enthalpies of sublimation (CRC Handbook, 2000), and a compound forms from its elements in rev-vdW-DF2. It has no spin–orbit coupling, whose lowering of a heavy atom would put deposition further downhill. No rate or simulation uses it. Against the tabulated enthalpies of 12 reductions of gaseous halides and oxides by H₂, the mean absolute error was 0.46 eV (20% of the mean size) in ωB97M-V, 0.55 (23%) in ωB97M(2) and 0.35 (15%) in CCSD(T). So ωB97M-V missed our pass mark (0.5 eV and 15%). On the 26 reactions by which the slabs' methods were checked, the mean absolute error was 0.72 eV (21% of the mean size) in ωB97M-V, 0.85 (25%) in ωB97M(2) and 0.32 (9.4%) in CCSD(T). On the 3 that burn ligands, the mean absolute error was 1.68 eV (2.7% of the mean size) in ωB97M-V, 1.68 (2.7%) in ωB97M(2) and 0.32 (2.1%) in CCSD(T) (on the 1 that gave a value). No scored case had Rh or Ir.", "enthalpy_at_25_°C_eV": {"ωB97M-V": 7.26, "ωB97M(2)": 7.92}}}, "doses": [{"dose": "[RuCl2(CO)3]2", "sum": "2/3 RuAl(s) + 1/2 [RuCl2(CO)3]2(g) → 5/3 Ru(s) + 2/3 AlCl3(g) + 3 CO(g)", "steps": [{"step": "[RuCl2(CO)3]2(g) → 2 RuCl2(CO)3*", "times": "1/2", "rev-vdW-DF2": [-7.92, 0.0, 3.6, 3.4, 2.5], "r²SCAN+rVV10": [-9.01, 0.0, 3.6, 3.5, 3.3], "optB88-vdW": [-7.36, 0.0, 3.6, 3.5, 2.9], "RPBE": [-4.23, 0.0, 0.7, -1.3, -2.7]}, {"step": "RuCl2(CO)3* → RuCl(CO)3* + Cl*, with no saddle by assumption", "note": "Many starts of RuCl2(CO)3* fell apart as they relaxed on the learned potential PET-MAD, so the simulation lets it split and rejoin with no saddle, beside any path that has one. DFT didn't test that.", "reaction_energy_eV": {"rev-vdW-DF2": -0.77, "r²SCAN+rVV10": -0.86, "optB88-vdW": -0.69, "RPBE": -0.5}}, {"step": "RuCl(CO)3* → RuCl(CO)2* + CO*", "rev-vdW-DF2": [-0.07, 0.12, 11.8, 12.0, 12.2], "r²SCAN+rVV10": [0.04, 0.15, 11.5, 11.8, 12.0], "optB88-vdW": [-0.15, 0.05, 12.5, 12.6, 12.7], "RPBE": [-0.49, 0.0, 13.0, 13.1, 13.1], "bonds_at_the_saddle": "Ru–O 2.91 Å", "log10_prefactor": 13.1}, {"step": "RuCl(CO)2* → RuCl(CO)* + CO*", "rev-vdW-DF2": [-0.11, 0.15, 11.1, 11.4, 11.6], "r²SCAN+rVV10": [-0.02, 0.14, 11.3, 11.5, 11.7], "optB88-vdW": [-0.18, 0.15, 11.2, 11.5, 11.6], "RPBE": [-0.32, 0.25, 10.1, 10.6, 10.9], "bonds_at_the_saddle": "Ru–C 2.32 Å", "log10_prefactor": 12.7}, {"step": "RuCl(CO)* → RuCl* + CO*", "rev-vdW-DF2": [-0.28, 0.4, 9.0, 9.8, 10.3], "r²SCAN+rVV10": [-0.16, 0.41, 8.9, 9.7, 10.2], "optB88-vdW": [-0.33, 0.33, 9.8, 10.4, 10.9], "RPBE": [-0.58, 0.2, 11.1, 11.5, 11.8], "bonds_at_the_saddle": "Ru–C 2.66 Å", "log10_prefactor": 13.3}, {"step": "RuCl* → Ru* + Cl*", "rev-vdW-DF2": [0.26, 0.54, 6.6, 7.6, 8.3], "r²SCAN+rVV10": [0.22, 0.55, 6.5, 7.6, 8.3], "optB88-vdW": [0.29, 0.55, 6.6, 7.6, 8.3], "RPBE": [0.52, 0.76, 4.3, 5.7, 6.7], "bonds_at_the_saddle": "Ru–Cl 2.88 Å", "log10_prefactor": 12.4}, {"step": "CO* → CO(g)", "times": "3", "rev-vdW-DF2": [2.26, 2.26, -7.7, -3.7, -0.9], "r²SCAN+rVV10": [2.42, 2.42, -9.4, -5.1, -2.1], "optB88-vdW": [2.2, 2.2, -7.1, -3.2, -0.5], "RPBE": [1.9, 1.9, -3.9, -0.5, 1.8], "log10_prefactor": 16.2}, {"step": "Ru* → Ru(s)", "reaction_energy_eV": {"rev-vdW-DF2": -1.53, "r²SCAN+rVV10": -1.58, "optB88-vdW": -1.46, "RPBE": -1.42}}, {"step": "RuAl(s) → Ru(s) + Al*", "times": "2/3", "reaction_energy_eV": {"rev-vdW-DF2": 0.38, "r²SCAN+rVV10": 0.54, "optB88-vdW": 0.37, "RPBE": 0.63}}, {"step": "Al* + Cl* → AlCl*", "times": "2/3", "rev-vdW-DF2": [-0.32, 0.32, 9.6, 10.2, 10.6], "r²SCAN+rVV10": [-0.36, 0.41, 8.7, 9.4, 10.0], "optB88-vdW": [-0.38, 0.27, 10.1, 10.6, 11.0], "RPBE": [-0.73, 0.2, 10.9, 11.2, 11.5], "bonds_at_the_saddle": "Al–Cl 2.44 Å", "log10_prefactor": 13.0}, {"step": "AlCl* + Cl* → AlCl2*", "times": "2/3", "rev-vdW-DF2": [0.18, 0.29, 9.5, 10.1, 10.5], "r²SCAN+rVV10": [0.18, 0.31, 9.4, 9.9, 10.3], "optB88-vdW": [0.12, 0.26, 9.9, 10.4, 10.7], "RPBE": [0.07, 0.24, 10.1, 10.6, 10.9], "bonds_at_the_saddle": "Al–Cl 2.61 Å", "log10_prefactor": 12.6}, {"step": "AlCl2* + Cl* → AlCl3*, with no saddle by assumption", "times": "2/3", "note": "Many starts of AlCl3* fell apart as they relaxed on the learned potential PET-MAD, so the simulation lets it split and rejoin with no saddle, beside any path that has one. DFT didn't test that.", "reaction_energy_eV": {"rev-vdW-DF2": 0.0, "r²SCAN+rVV10": -0.04, "optB88-vdW": -0.06, "RPBE": -0.02}}, {"step": "AlCl3* → AlCl3(g)", "times": "2/3", "rev-vdW-DF2": [2.3, 2.3, -7.3, -3.2, -0.4], "r²SCAN+rVV10": [2.6, 2.6, -10.5, -5.9, -2.7], "optB88-vdW": [2.28, 2.28, -7.1, -3.1, -0.3], "RPBE": [1.22, 1.22, 4.2, 6.3, 7.7], "log10_prefactor": 17.0}]}, {"dose": "Al(N(CH3)2)3", "sum": "5/3 Ru(s) + 5/6 [Al(N(CH3)2)3]2(g) → 5/3 RuAl(s) + 5 CH3NCH2(g) + 5/2 H2(g)", "steps": [{"step": "[Al(N(CH3)2)3]2(g) → 2 Al(N(CH3)2)3*", "times": "5/6", "rev-vdW-DF2": [-4.03, 0.0, 4.7, 4.6, 4.3], "r²SCAN+rVV10": [-4.52, 0.0, 4.7, 4.6, 4.5], "optB88-vdW": [-3.83, 0.0, 4.7, 4.6, 4.5], "RPBE": [-0.44, 0.0, -4.5, -6.8, -8.4]}, {"step": "Al(N(CH3)2)3* → Al(N(CH3)2)2* + N(CH3)2*", "times": "5/3", "rev-vdW-DF2": [0.28, 0.59, 7.0, 8.1, 8.9], "r²SCAN+rVV10": [0.33, 0.61, 6.7, 7.9, 8.8], "optB88-vdW": [0.34, 0.57, 7.2, 8.3, 9.1], "RPBE": [0.27, 0.41, 8.9, 9.7, 10.3], "bonds_at_the_saddle": "Al–N 2.25 Å", "log10_prefactor": 13.3}, {"step": "Al(N(CH3)2)2* → Al(N(CH3)2)* + N(CH3)2*", "times": "5/3", "rev-vdW-DF2": [0.24, 0.56, 8.0, 9.1, 9.9], "r²SCAN+rVV10": [0.25, 0.56, 8.0, 9.1, 10.0], "optB88-vdW": [0.25, 0.54, 8.3, 9.4, 10.2], "RPBE": [-0.16, 0.27, 11.1, 11.7, 12.2], "bonds_at_the_saddle": "Al–N 2.29 Å", "log10_prefactor": 14.1}, {"step": "Al(N(CH3)2)* → Al* + N(CH3)2*", "times": "5/3", "rev-vdW-DF2": [0.35, 0.77, 3.4, 4.8, 5.7], "r²SCAN+rVV10": [0.4, 0.84, 2.7, 4.2, 5.2], "optB88-vdW": [0.4, 0.81, 3.0, 4.4, 5.4], "RPBE": [1.04, 1.43, -3.6, -1.0, 0.8], "bonds_at_the_saddle": "Al–N 2.34 Å", "log10_prefactor": 11.5}, {"step": "N(CH3)2* → CH3NCH2* + H*", "times": "5", "rev-vdW-DF2": [-0.7, 0.27, 10.9, 11.3, 11.5], "r²SCAN+rVV10": [-0.88, 0.25, 11.2, 11.5, 11.7], "optB88-vdW": [-0.55, 0.36, 10.0, 10.5, 10.9], "RPBE": [-0.59, 0.33, 10.3, 10.7, 11.0], "bonds_at_the_saddle": "C–H 1.50 Å", "log10_prefactor": 13.7}, {"step": "CH3NCH2* → CH3NCH2(g)", "times": "5", "rev-vdW-DF2": [1.91, 1.91, -2.2, 1.3, 3.8], "r²SCAN+rVV10": [2.15, 2.15, -4.8, -0.9, 1.9], "optB88-vdW": [1.8, 1.8, -1.0, 2.3, 4.6], "RPBE": [0.85, 0.85, 9.1, 10.6, 11.7], "log10_prefactor": 18.1}, {"step": "Ru(s) + Al* → RuAl(s)", "times": "5/3", "reaction_energy_eV": {"rev-vdW-DF2": -0.38, "r²SCAN+rVV10": -0.54, "optB88-vdW": -0.37, "RPBE": -0.63}}, {"step": "2 H* → H2*, with no saddle by assumption", "times": "5/2", "note": "Many starts of H2* fell apart as they relaxed on the learned potential PET-MAD, so the simulation lets it split and rejoin with no saddle, beside any path that has one. DFT didn't test that.", "reaction_energy_eV": {"rev-vdW-DF2": 0.52, "r²SCAN+rVV10": 0.66, "optB88-vdW": 0.5, "RPBE": 0.49}}, {"step": "H2* → H2(g)", "times": "5/2", "rev-vdW-DF2": [0.78, 0.78, 6.4, 7.8, 8.7], "r²SCAN+rVV10": [0.94, 0.94, 4.7, 6.4, 7.5], "optB88-vdW": [0.69, 0.69, 7.4, 8.6, 9.4], "RPBE": [0.56, 0.56, 8.7, 9.7, 10.4], "log10_prefactor": 14.7}]}]}, "competing_reactions": {"fastest_steps_of_each_reactant_and_ligand": {"RuCl2(CO)3*": [{"step": "RuCl2(CO)3* → RuCl(CO)3* + Cl*, with no saddle by assumption", "values": "as above"}, {"step": "RuCl2(CO)3* → RuCl(CO)3* + Cl*", "rev-vdW-DF2": [-0.77, 0.1, 11.0, 11.2, 11.3], "r²SCAN+rVV10": [-0.86, 0.07, 11.4, 11.5, 11.5], "optB88-vdW": [-0.69, 0.14, 10.7, 10.9, 11.0], "RPBE": [-0.5, 0.13, 10.8, 11.0, 11.1], "bonds_at_the_saddle": "Ru–Cl 3.21 Å", "log10_prefactor": 12.1}, {"step": "RuCl2(CO)3* → RuCl2(CO)2* + CO*", "rev-vdW-DF2": [-0.78, 0.3, 9.9, 10.4, 10.8], "r²SCAN+rVV10": [-0.83, 0.33, 9.5, 10.1, 10.6], "optB88-vdW": [-0.76, 0.28, 10.0, 10.6, 10.9], "RPBE": [-0.75, 0.25, 10.4, 10.8, 11.2], "bonds_at_the_saddle": "Ru–C 2.65 Å", "log10_prefactor": 13.1}, {"step": "RuCl2(CO)3* → RuCl2(CO)3(g)", "rev-vdW-DF2": [4.9, 4.9, -32.5, -23.4, -17.1], "r²SCAN+rVV10": [5.56, 5.56, -39.5, -29.2, -22.0], "optB88-vdW": [4.66, 4.66, -29.9, -21.3, -15.3], "RPBE": [2.7, 2.7, -9.1, -4.1, -0.6], "log10_prefactor": 19.6}], "Al(N(CH3)2)3*": [{"step": "Al(N(CH3)2)3* → Al(N(CH3)2)2* + N(CH3)2*", "values": "as above"}, {"step": "Al(N(CH3)2)3* + RuCl2(CO)3* → Al(N(CH3)2)3Cl* + RuCl(CO)3*", "rev-vdW-DF2": [-0.44, 1.53, -5.4, -2.5, -0.4], "r²SCAN+rVV10": [-0.52, 1.56, -5.7, -2.7, -0.6], "optB88-vdW": [-0.47, 1.45, -4.5, -1.8, 0.2], "RPBE": [-0.07, 1.98, -10.2, -6.4, -3.8], "bonds_at_the_saddle": "Ru–Cl 3.03 Å, Al–Cl 3.62 Å", "log10_prefactor": 11.0}, {"step": "Al(N(CH3)2)3* → Al(N(CH3)2)3(g)", "rev-vdW-DF2": [2.96, 2.96, -11.1, -5.6, -1.8], "r²SCAN+rVV10": [3.32, 3.32, -14.9, -8.8, -4.5], "optB88-vdW": [2.93, 2.93, -10.8, -5.4, -1.6], "RPBE": [0.65, 0.65, 13.0, 13.1, 13.1], "log10_prefactor": 20.4}], "H2*": [{"step": "H2* → 2 H*", "rev-vdW-DF2": [-0.52, 0.02, 13.0, 13.1, 13.1], "r²SCAN+rVV10": [-0.66, 0.01, 13.0, 13.1, 13.1], "optB88-vdW": [-0.5, 0.03, 13.0, 13.1, 13.1], "RPBE": [-0.49, 0.02, 13.0, 13.1, 13.1], "bonds_at_the_saddle": "H–H 1.18 Å", "log10_prefactor": 13.2}, {"step": "H2* → H2(g)", "values": "as above"}], "CO*": [{"step": "CO* → C* + O*", "rev-vdW-DF2": [-0.01, 1.72, -5.9, -2.8, -0.6], "r²SCAN+rVV10": [-0.24, 1.76, -6.2, -3.1, -0.8], "optB88-vdW": [0.01, 1.74, -6.1, -3.0, -0.8], "RPBE": [0.45, 2.13, -10.2, -6.3, -3.6], "bonds_at_the_saddle": "C–O 1.71 Å", "log10_prefactor": 12.4}, {"step": "CO* → CO(g)", "values": "as above"}], "N(CH3)2*": [{"step": "N(CH3)2* → CH3NCH2* + H*", "values": "as above"}]}, "the_precursor_alone": {"about": "One dose and purge of the precursor on the clean face at 400 °C, in rev-vdW-DF2's simulation.", "gases_given_off_less_taken_up_per_nm2": {"CO(g)": 85, "RuCl2(CO)3(g)": -26, "Cl2(g)": 13, "AlCl3(g)": 7.5, "[RuCl2(CO)3]2(g)": -1.1, "RuCl3(g)": 0.03}, "left_on_each_nm2": {"Cl*": 8.1}, "doubt": "For its gases to leave at 400 °C, the model's crowding has to weaken their binding: Cl2's by at least 2.3 eV. On a real face they may stay, or react in another way.", "one_of_its_routes": "RuCl2(CO)3(g) → Ru(s) + Cl2(g) + 3 CO(g)", "steps": [{"step": "RuCl2(CO)3(g) → RuCl2(CO)3*", "rev-vdW-DF2": [-4.9, 0.0, 1.3, 2.9, 3.6], "r²SCAN+rVV10": [-5.56, 0.0, 0.2, 2.0, 3.1], "optB88-vdW": [-4.66, 0.0, 0.9, 2.5, 3.5], "RPBE": [-2.7, 0.0, 3.7, 3.7, 3.6]}, {"step": "RuCl2(CO)3* → RuCl2(CO)2* + CO*", "values": "as above"}, {"step": "RuCl2(CO)2* → RuCl2(CO)* + CO*", "rev-vdW-DF2": [0.0, 0.32, 9.7, 10.3, 10.7], "r²SCAN+rVV10": [0.15, 0.42, 8.6, 9.3, 9.9], "optB88-vdW": [-0.1, 0.26, 10.3, 10.7, 11.1], "RPBE": [-0.29, 0.24, 10.5, 10.9, 11.3], "bonds_at_the_saddle": "Ru–O 2.73 Å", "log10_prefactor": 13.1}, {"step": "RuCl2(CO)* → RuCl2* + CO*", "rev-vdW-DF2": [-0.17, 0.34, 9.2, 9.8, 10.3], "r²SCAN+rVV10": [-0.09, 0.32, 9.4, 10.0, 10.4], "optB88-vdW": [-0.24, 0.33, 9.2, 9.9, 10.3], "RPBE": [-0.5, 0.23, 10.3, 10.7, 11.0], "bonds_at_the_saddle": "Ru–C 2.96 Å", "log10_prefactor": 12.8}, {"step": "RuCl2* → RuCl* + Cl*", "rev-vdW-DF2": [-0.27, 0.41, 8.0, 8.8, 9.3], "r²SCAN+rVV10": [-0.23, 0.38, 8.4, 9.1, 9.6], "optB88-vdW": [-0.25, 0.41, 8.1, 8.8, 9.4], "RPBE": [-0.36, 0.39, 8.3, 9.0, 9.5], "bonds_at_the_saddle": "Ru–Cl 3.33 Å", "log10_prefactor": 12.4}, {"step": "RuCl* → Ru* + Cl*", "values": "as above"}, {"step": "CO* → CO(g)", "times": "3", "values": "as above"}, {"step": "2 Cl* → Cl2(g)", "note": "No minimum was found for Cl2*, whose pieces stand for it.", "rev-vdW-DF2": [4.57, 4.57, -32.3, -24.0, -18.1], "r²SCAN+rVV10": [5.01, 5.01, -37.1, -27.9, -21.5], "optB88-vdW": [4.54, 4.54, -32.1, -23.8, -18.0], "RPBE": [3.67, 3.67, -22.8, -16.1, -11.4], "log10_prefactor": 16.2}, {"step": "Ru* → Ru(s)", "values": "as above"}]}, "by_thermodynamics": {"about": "Each reactant's most favourable overall reaction by itself or with the film, whatever its rate, among the calculated solids and this network's gases, by rev-vdW-DF2's free energy at 300 °C.", "[RuCl2(CO)3]2": {"reaction": "16/3 RuAl(s) + [RuCl2(CO)3]2(g) → 2 Al2O3(s) + 4/3 AlCl3(s) + 22/3 Ru(s) + 6 C(s)", "electronic energy, and free energy at 200, 300 and 400 °C with each gas at 1 bar, in eV": {"rev-vdW-DF2": [-20.79, -18.27, -17.77, -17.25], "r²SCAN+rVV10": [-21.89, -19.38, -18.87, -18.35], "optB88-vdW": [-21.85, -19.33, -18.83, -18.31], "RPBE": [-14.06, -11.54, -11.04, -10.51]}, "agreement": "The functionals agree on the sign at 300 °C, where they differ by up to 7.83 eV, or 47% of its mean size."}, "Al(N(CH3)2)3": {"reaction": "4 RuAl(s) + [Al(N(CH3)2)3]2(g) → 6 AlN(s) + 4 Ru(s) + 3 C(s) + 9 CH4(g)", "electronic energy, and free energy at 200, 300 and 400 °C with each gas at 1 bar, in eV": {"rev-vdW-DF2": [-13.65, -18.98, -19.92, -20.84], "r²SCAN+rVV10": [-14.42, -19.75, -20.69, -21.61], "optB88-vdW": [-14.43, -19.76, -20.7, -21.62], "RPBE": [-12.83, -18.16, -19.1, -20.02]}, "agreement": "The functionals agree on the sign at 300 °C, where they differ by up to 1.60 eV, or 8% of its mean size."}, "H2": "none"}, "decomposition_in_the_gas": {"method": "Single points in Gaussian bases in our DFT code, on PBE0-D3(BJ) structures, for the single steps that a search with the learned potential OrbMol-v2 found likeliest. Saddles have transition-state theory's rates, and bonds that break without one a ceiling, from rejoining at every collision. The rates are for 10 Pa of the vapour in 100 Pa of N2, and are forward ones alone, so less is lost where the products rejoin. Surfaces, chains and routes of several steps aren't counted, and can be far faster. Against 5 measured rates of silanes' and aluminium alkyls' eliminations at high pressure, the rates were off by a mean factor of 18.1 in ωB97M-V, 19.8 in PBE0-D3(BJ) and 86.0 in r²SCAN-D4. As free-energy barriers, in ωB97M-V, 8 differences between them of over 0.2 eV (0.68 on average) were 29% off, and 100% had the right sign. So ωB97M-V missed our pass mark (tenfold, with differences under 50% off and 85% right in sign). No transition metal's rate was checked, nor the slowing at low pressure. These rates aren't in the simulation.", "[RuCl2(CO)3]2": {"fastest_at_400_°C": "Ru2Cl4(CO)6 → Ru2Cl4(CO)5 + CO", "doubts": ["Some of these results are doubtful; see the notes after them."], "log10 of a ceiling on the calculated channels' forward rate per second at 200, 300 and 400 °C": {"ωB97M-V": [6.9, 6.8, 6.8], "PBE0-D3(BJ)": [6.9, 6.8, 6.4], "r²SCAN-D4": [6.8, 6.8, 6.2], "ωB97M(2)": [6.9, 6.8, 6.8], "CCSD(T)": [6.9, 6.8, 6.8]}, "note": "The rate also counts the bridged molecule's own channels, which fade as it splits, so it can fall with temperature.", "notes_on_the_results": {"doubts": ["The splitting of Ru2Cl4(CO)6 isn't counted as decomposition. In ωB97M-V, under 0.1% of the formula units in 10 Pa are single RuCl2(CO)3 at 100 °C, and 6.03% at 400 °C. The total lacks their reactions with each other, and the oligomers' own channels, but for a neutral ligand's loss."]}}, "Al(N(CH3)2)3": {"fastest_at_400_°C": "Al(N(CH3)2)3 → AlH(N(CH3)2)2 + CH3NCH2", "doubts": ["These are the rates of the route through single Al(N(CH3)2)3 alone, and neither the vapour's rate nor a ceiling on it: at 300 °C it's mostly oligomers, which may decompose far faster by themselves.", "Some of these results are doubtful; see the notes after them."], "log10 of the calculated channels' forward rate per second at 200, 300 and 400 °C": {"ωB97M-V": [-10.5, -5.0, -1.2], "PBE0-D3(BJ)": [-9.6, -4.3, -0.5], "r²SCAN-D4": [-8.3, -3.2, 0.4], "ωB97M(2)": [-10.5, -5.0, -1.2], "CCSD(T)": [-10.8, -5.3, -1.4]}, "notes_on_the_results": {"doubts": ["The splitting of Al2(N(CH3)2)6 isn't counted as decomposition. In ωB97M-V, under 0.1% of the formula units in 10 Pa are single Al(N(CH3)2)3 at 100 °C, and 16.8% at 400 °C. The total lacks their reactions with each other, and the oligomers' own channels."]}}, "H2": {"fastest_at_400_°C": "H2 → 2 H", "log10 of a ceiling on the calculated channels' forward rate per second at 200, 300 and 400 °C": {"ωB97M-V": [-39.8, -31.6, -25.8], "PBE0-D3(BJ)": [-38.0, -30.1, -24.5], "r²SCAN-D4": [-39.4, -31.3, -25.6], "ωB97M(2)": [-39.8, -31.6, -25.8], "CCSD(T)": [-40.2, -31.9, -26.1]}}}}, "simulated_growth": {"about": "Simulated every 25 °C. Growth is the metal's atoms a nm² in the last cycle, and counts from 0.15. It's unlimited, as in chemical vapour deposition, if it's over 30 or if a dose of the precursor by itself still deposits over a quarter as much after 200 to 1,900 s of it, on the shared steps, which lack any traps or routes that this cycle's add. That deposit may then still be changing, by tenfold or more. What one reactant deposits otherwise is named at about that share, and etching is a net loss of the metal. Such rates assume an endless supply of gas. Self-limited growth needn't be saturated, since the cycle may clear the residues that stop a reactant by itself. A window is where growth is self-limited, the metal's share of the deposit is within 9 at.% of the film's, the precursor doesn't go on depositing with its residues, and no foreign solid is named. One is named only if it's favoured at the end of every dose (in unlimited growth, of the precursor's), among the elements and the incomplete set of compounds, nearly all binary, that were calculated. The face also has to hold over one atom a nm² of each of its foreign elements, even if only in whole ligands, so a solid may be favoured within a window too. Of several, the one that gains most for each of its atoms is named, though another may be more stable. Where the cycles swing, and no solid passes that test in all of them, one that passes it in over half of them is named. All four functionals put every checked deposition from a halide, a carbonyl or RuO4 too far uphill, by about half of its enthalpy's mean size, so a lack of growth, or etching, may be false even where they agree.", "doubt": "Any metal from the precursor by itself grows at this compound face's rates, though it would soon cover the face, so such growth may be false. The precursor's carbon has no sink in the model's main runs, so any that stays shuts the face, and limits the growth by assumption. A lack of deposition by the precursor alone, or a window's upper end, is therefore no sign that it's stable. In the other limit, if its carbon can also become graphite with no barrier, which may be too easy, the precursor alone first goes on depositing at 300 °C in rev-vdW-DF2. Only bare C atoms and chains become graphite, so any other fragments can jam the face, and delay that by over 100 K. RuCl3 (which is assumed to be as volatile as RuI3) leaves as fast as its vapour pressure in the model allows at 425 to 525 °C in rev-vdW-DF2; 375 to 625 °C in r²SCAN+rVV10; 425 to 500 °C in optB88-vdW. That rate is an upper bound, and the pressure can be several powers of ten off, so any etching, onset or end of growth there is unsure. At 300 °C in rev-vdW-DF2; 375 °C in r²SCAN+rVV10; 75 and 275 °C in optB88-vdW the cycles don't settle, but swing, and their mean is given. Such swings need the model's uniform layer, and may not be real. In rev-vdW-DF2 at 275 to 400 °C a dose converts or removes nearly all of the main solid in the one layer within reach, so with a deeper reach it might go on. Whether rev-vdW-DF2 has a window rests on which adsorbates are assumed to crowd each other.", "rev-vdW-DF2": {"outcomes": {"50 °C": "no growth of RuAl, with solid Al2O3 favoured", "75 °C": "self-limited growth, off the film's composition", "100 °C": "self-limited growth, off the film's composition, with solid Al2O3 favoured", "125 to 225 °C": "self-limited growth, off the film's composition, with solid C favoured", "250 °C": "self-limited growth, off the film's composition", "275 °C": "self-limited growth, off the film's composition; a dose converts or removes nearly all of the main solid within reach, so the amounts may depend on that assumed depth", "300 to 325 °C": "self-limited growth; a dose converts or removes nearly all of the main solid within reach, so the amounts may depend on that assumed depth", "350 °C": "unlimited growth, off the film's composition, with solid C favoured; a dose converts or removes nearly all of the main solid within reach, so the amounts may depend on that assumed depth", "375 to 400 °C": "unlimited growth, off the film's composition; a dose converts or removes nearly all of the main solid within reach, so the amounts may depend on that assumed depth", "425 to 475 °C": "unlimited growth, off the film's composition, with solid C favoured; a dose converts or removes nearly all of the main solid within reach, so the amounts may depend on that assumed depth", "500 to 650 °C": "unlimited growth, off the film's composition, with solid C favoured"}, "°C": [100, 150, 200, 250, 300, 350, 400], "Ru in a cycle": [1.7, 4.9, 6.3, 7.3, 21, 32, 52], "Al in a cycle": [0, 0.46, 0.83, 1.3, 21, 52, 100], "Ru from the precursor alone, with no sink for its carbon": [0, 0, 0, 0.017, 0.21, 1.9, 13], "Ru from the precursor alone, if its residues can form solids, and its carbon graphite, with no barrier": [0, 0, 0, 0.017, 0.21, 1.9, 13], "earlier_cycles_that_did_grow_where_the_last_doesn't,_if_ten_or_more": {"50 °C": 40}, "where_the_layer_swings_from_cycle_to_cycle_so_that_the_last_ones'_mean_is_given": "300 °C", "C left in broken ligands by its first dose": [0, 0, 0, 0, 0, 0, 0], "at_50_°C_where_the_cycles_give_no_growth": {"left_on_each_nm2": {"H*": 7.9, "CO*": 2.8, "AlCl3*": 2.7, "RuCl2(CO)3*": 1.6}, "most_limiting_step": "CO* → CO(g), in the dose and purge of [RuCl2(CO)3]2. Its barrier on the bare face is 2.26 eV. Made ten times faster both ways, it raises the growth a few cycles later from 0.06 to 0.14, the most of 11 tried that pile up no residue. Over the last 20 of 200 more cycles the mean growth is 0.15 with that haste, and 0.064 without."}}, "r²SCAN+rVV10": {"outcomes": {"50 to 75 °C": "no growth of RuAl, with solid Al2O3 favoured", "100 °C": "self-limited growth, off the film's composition, with solid Al2O3 favoured", "125 °C": "self-limited growth, off the film's composition, with solid C favoured", "150 °C": "self-limited growth, off the film's composition, with solid Al2O3 favoured", "175 to 325 °C": "self-limited growth, off the film's composition", "350 °C": "self-limited growth, off the film's composition; a dose converts or removes nearly all of the main solid within reach, so the amounts may depend on that assumed depth", "375 °C": "self-limited growth; a dose converts or removes nearly all of the main solid within reach, so the amounts may depend on that assumed depth", "400 to 500 °C": "unlimited growth, off the film's composition, with solid C favoured; a dose converts or removes nearly all of the main solid within reach, so the amounts may depend on that assumed depth", "525 to 650 °C": "unlimited growth, off the film's composition, with solid C favoured"}, "°C": [100, 150, 200, 250, 300, 350, 400], "Ru in a cycle": [0.25, 2.6, 0.56, 7.2, 7.5, 12, 31], "Al in a cycle": [0, 0, 0, 1.2, 1.3, 5.5, 49], "Ru from the precursor alone, with no sink for its carbon": [0.021, 0, 0, 0, 0.01, 0.12, 1.0], "Ru from the precursor alone, if its residues can form solids, and its carbon graphite, with no barrier": [0.021, 0, 0, 0, 0.01, 0.12, 1.0], "still_changing_in_the_last_cycle": "175 °C", "where_the_layer_swings_from_cycle_to_cycle_so_that_the_last_ones'_mean_is_given": "125, 375 and 525 °C", "C left in broken ligands by its first dose": [0, 0, 0, 0, 0, 0, 0], "at_75_°C_where_the_cycles_give_no_growth": {"left_on_each_nm2": {"H*": 7.9, "AlH2Cl*": 4.5, "Ru(CO)3*": 1.8, "AlCl3*": 1.3}, "most_limiting_step": "None was found within a few cycles, but making AlCl3* → AlCl3(g) ten times faster both ways helps later. Over the last 20 of 200 more cycles the mean growth is 0.021 with that haste, and 0.013 without. No other step was followed so long."}}, "optB88-vdW": {"outcomes": {"50 °C": "no growth of RuAl, with solid Al2O3 favoured", "75 °C": "self-limited growth, off the film's composition, with solid Al2O3 favoured", "100 to 225 °C": "self-limited growth, off the film's composition, with solid C favoured", "250 °C": "self-limited growth, off the film's composition", "275 to 325 °C": "self-limited growth; a dose converts or removes nearly all of the main solid within reach, so the amounts may depend on that assumed depth", "350 °C": "self-limited growth, off the film's composition; a dose converts or removes nearly all of the main solid within reach, so the amounts may depend on that assumed depth", "375 to 400 °C": "unlimited growth, off the film's composition; a dose converts or removes nearly all of the main solid within reach, so the amounts may depend on that assumed depth", "425 to 500 °C": "unlimited growth, off the film's composition, with solid C favoured; a dose converts or removes nearly all of the main solid within reach, so the amounts may depend on that assumed depth", "525 to 650 °C": "unlimited growth, off the film's composition, with solid C favoured"}, "°C": [100, 150, 200, 250, 300, 350, 400], "Ru in a cycle": [1.1, 6.4, 5.0, 9.1, 28, 30, 41], "Al in a cycle": [0, 0.81, 0.49, 2.7, 29, 44, 82], "Ru from the precursor alone, with no sink for its carbon": [0, 0, 0, 0, 0.051, 0.46, 3.4], "Ru from the precursor alone, if its residues can form solids, and its carbon graphite, with no barrier": [0, 0, 0, 0, 0.051, 0.46, 3.4], "earlier_cycles_that_did_grow_where_the_last_doesn't,_if_ten_or_more": {"50 °C": 59}, "where_the_layer_swings_from_cycle_to_cycle_so_that_the_last_ones'_mean_is_given": "75 and 275 °C", "C left in broken ligands by its first dose": [0, 0, 0, 0, 0, 0, 0], "at_50_°C_where_the_cycles_give_no_growth": {"left_on_each_nm2": {"CO*": 7.9, "H*": 7.9, "AlCl3*": 2.0, "Al(N(CH3)2)2Cl*": 0.46}, "most_limiting_step": "CO* → CO(g), in the dose and purge of [RuCl2(CO)3]2. Its barrier on the bare face is 2.20 eV. Made ten times faster both ways, it raises the growth a few cycles later from 0.12 to 0.6, the most of 10 tried that pile up no residue. Over the last 20 of 200 more cycles the mean growth is 0.59 with that haste, and 0.12 without."}}, "RPBE": {"outcomes": {"50 to 275 °C": "self-limited growth, off the film's composition, with solid C favoured", "300 °C": "self-limited growth, off the film's composition", "325 to 650 °C": "unlimited growth, off the film's composition, with solid C favoured"}, "°C": [100, 150, 200, 250, 300, 350, 400], "Ru in a cycle": [1.6, 1.6, 1.8, 2.5, 3.5, 4.1, 8.2], "Al in a cycle": [0, 0, 0, 0, 0, 0.0062, 0.011], "Ru from the precursor alone, with no sink for its carbon": [0, 0.0086, 0.042, 0.16, 0.55, 2.4, 8.1], "Ru from the precursor alone, if its residues can form solids, and its carbon graphite, with no barrier": [0, 0.0086, 0.042, 0.16, 0.55, 2.4, 8.1], "C left in broken ligands by its first dose": [0, 0, 0, 0, 0, 0, 0]}, "rev-vdW-DF2, if every adsorbate crowds every other": {"50 °C": "no growth of RuAl, with solid Al2O3 favoured", "75 to 125 °C": "no growth of RuAl", "150 to 325 °C": "self-limited growth, off the film's composition", "350 to 625 °C": "unlimited growth, off the film's composition", "650 °C": "unlimited growth, off the film's composition, with solid C favoured"}, "rev-vdW-DF2, if a metal atom can join or leave the film with one halogen, as at a kink": {"50 °C": "no growth of RuAl, with solid Al2O3 favoured", "75 °C": "self-limited growth, off the film's composition", "100 °C": "self-limited growth, off the film's composition, with solid Al2O3 favoured", "125 to 225 °C": "self-limited growth, off the film's composition, with solid C favoured", "250 °C": "self-limited growth, off the film's composition", "275 °C": "self-limited growth, off the film's composition; a dose converts or removes nearly all of the main solid within reach, so the amounts may depend on that assumed depth", "300 to 325 °C": "self-limited growth; a dose converts or removes nearly all of the main solid within reach, so the amounts may depend on that assumed depth", "350 °C": "unlimited growth, off the film's composition, with solid C favoured; a dose converts or removes nearly all of the main solid within reach, so the amounts may depend on that assumed depth", "375 to 400 °C": "unlimited growth, off the film's composition; a dose converts or removes nearly all of the main solid within reach, so the amounts may depend on that assumed depth", "425 to 475 °C": "unlimited growth, off the film's composition, with solid C favoured; a dose converts or removes nearly all of the main solid within reach, so the amounts may depend on that assumed depth", "500 to 650 °C": "unlimited growth, off the film's composition, with solid C favoured"}}, "one_simulated_cycle": {"about": "Cycle 16 of rev-vdW-DF2's simulation at 325 °C, on each nm². Only the largest amounts are given.", "doses": [{"dose": "[RuCl2(CO)3]2", "gases_given_off_less_taken_up": {"CO(g)": 86, "AlCl3(g)": 16, "[RuCl2(CO)3]2(g)": -10, "RuCl2(CO)3(g)": -7.6, "Cl2(g)": 0.59}, "left_after_its_purge": {"Cl*": 7.9, "N*": 3.4, "C2*": 0.49}, "change_in_solids": {"Ru(s)": 35, "RuAl(s)": -4.7, "Ru2Al3(s)": -1.1, "RuAl2(s)": -0.05}}, {"dose": "Al(N(CH3)2)3", "gases_given_off_less_taken_up": {"H2(g)": 220, "HCN(g)": 96, "CH3NCH2(g)": 54, "C2H2(g)": 40, "[Al(N(CH3)2)3]2(g)": -26, "Al(N(CH3)2)2Cl(g)": 7.8, "HN(CH3)2(g)": 4.8}, "left_after_its_purge": {"Al*": 7.9, "C2*": 6.8, "N*": 2.6, "Al(N(CH3)2)*": 1.5, "CHC*": 0.083}, "change_in_solids": {"Ru(s)": -35, "RuAl(s)": 27, "Ru2Al3(s)": 4.2, "RuAl2(s)": 0.25}}, {"dose": "H2", "gases_given_off_less_taken_up": {"H2(g)": -16, "C2H4(g)": 5.2, "CH4(g)": 4.7, "HCN(g)": 0.65, "NH3(g)": 0.009}, "left_after_its_purge": {"Al*": 7.9, "N*": 3.4, "C*": 0.98}, "change_in_solids": {"RuAl(s)": -2.9, "Ru2Al3(s)": 1.4}}]}, "simulated_window_up_to_400_°C": {"rev-vdW-DF2": "300 to 325 °C", "r²SCAN+rVV10": "375 °C", "optB88-vdW": "275 to 325 °C", "RPBE": "none", "agreement": "The functionals disagree on whether there is one.", "rev-vdW-DF2, if every adsorbate crowds every other": "none", "rev-vdW-DF2, if a metal atom can join or leave the film with one halogen, as at a kink": "300 to 325 °C", "what the precursor's own deposition leaves of each window if its carbon can also become graphite with no barrier": {"rev-vdW-DF2": "300 to 325 °C", "r²SCAN+rVV10": "375 °C", "optB88-vdW": "275 to 325 °C"}, "solids_within_a_cycle": "At 325 °C rev-vdW-DF2 favours solid C after Al(N(CH3)2)3, by 1.22 eV an atom; and AlN after H2, by 0.77 eV an atom. The model keeps such atoms on top, for another dose to remove, so a real film may be less pure, or that solid.", "self-limited growth, without the window's other conditions": {"rev-vdW-DF2": "75 to 325 °C", "r²SCAN+rVV10": "100 to 375 °C", "optB88-vdW": "75 to 350 °C", "RPBE": "50 to 300 °C"}}}